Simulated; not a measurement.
{"material": "amorphous Si₇₀La₁₃Zr₁₀P₇ oxide", "family": "silicate glasses and oxynitrides", "design": {"base": "Si", "second": "La", "second_percent": 13, "third": "P", "third_percent": 7, "fourth": "Zr", "fourth_percent": 10, "nitrogen": 0}, "nominal_atomic_percent": {"La": 4.38, "O": 66.33, "P": 2.36, "Si": 23.57, "Zr": 3.37}, "method": "One cell of this glass, which learned potentials quenched from the melt and DFT then relaxed. One cell's values scatter about the glass's. Springs kept the hot anions from pairing. So fast a quench leaves more disorder than a real glass has, and the composition may really crystallise or unmix. VASP then calculated the cells in r²SCAN+rVV10 at one k-point, without spin. A learned potential proposes how the ions follow a strain or a field, and directions in which it slides are pinned. That can leave one cell's modulus a fifth too high. The moduli are Voigt's averages, an upper bound. Neighbours are counted within 1.32 times the cation's usual distance to its three nearest anions, and their means are over the cations. The mean bond length averages each kind of bond's median. The formation energy is from the elements' crystals and molecules, with no correction. The electrons' responses are plain r²SCAN's. The spectrum is of independent electrons on a finer mesh, with the empty bands raised by HSE06's shift. Tauc's line is fitted where α is 30,000 to 200,000 per cm, and no gap is given where it ends well below the cells' lowest transitions. The index is at 633 nm, from ε∞ in a finite field, with that spectrum's dispersion.", "check_against_measurements": {"summary": "Against measurements on dense films and bulk glasses of oxides and oxynitrides, this method's mean error, and its root-mean-square error in a change, were: density 1% low and 5% (45 cases); Young's modulus 18% low and 21% (29 cases); index 1% high and 3% (34 cases); dielectric constant κ 3% low and 37% (76 cases); Tauc gap 13% low and 23% (31 cases, and 1 with no value). Over amorphous materials of all sorts, they were 1% high and 2% for 50 bond lengths, and 1% high and 13% for 53 coordination numbers. No formation energy or thermal conductivity was compared.", "properties": {"density": {"bar": "met", "least_change_taken_as_resolved": "12%"}, "Young's modulus": {"bar": "missed, with an error in a change of 21% (23% among films), against a bar of 11% and 64% for predicting no change", "least_change_taken_as_resolved": "26%"}, "refractive index": {"bar": "missed, with an error in a change of 4.1% among films, against a bar of 3.5% and 19% for predicting no change", "least_change_taken_as_resolved": "7%"}, "dielectric constant κ": {"bar": "missed, with an error in a change of 37% (45% among films), against a bar of 15% and 90% for predicting no change", "least_change_taken_as_resolved": "45%"}, "Tauc gap": {"bar": "missed, with an error in a change of 23%, against a bar of 9% and 39% for predicting no change", "least_change_taken_as_resolved": "26%"}, "mean bond length": {"bar": "missed, with an error in a change of 2.7% among films, against a bar of 2% and 22% for predicting no change", "least_change_taken_as_resolved": "4%"}, "mean coordination number": {"bar": "missed, with an error in a change of 13% (15% among films), against a bar of 10% and 69% for predicting no change", "least_change_taken_as_resolved": "17%"}}}, "atoms_in_the_cell": {"La": 5, "O": 67, "P": 3, "Si": 23, "Zr": 3}, "density_g_per_cm3": 3.172, "youngs_modulus_gpa": 68.354, "mean_coordination": 4.559, "mean_bond_length_angstrom": 1.878, "formation_energy_ev_per_atom": -3.095, "bulk_modulus_gpa": 49.156, "shear_modulus_gpa": 26.948, "failures": [], "structure_from_the_learned_potential": {"cubic_cell_side_angstrom": 11.323, "positions_angstrom": {"La": [[10.206, 4.736, 4.728], [1.828, 4.312, 0.566], [10.161, 0.669, 6.991], [5.445, 10.568, 3.235], [9.403, 10.294, 3.738]], "O": [[4.36, 3.635, 0.449], [2.88, 7.712, 8.741], [9.851, 8.171, 3.148], [3.567, 10.033, 7.577], [0.942, 3.108, 9.556], [4.597, 7.799, 6.706], [3.592, 5.768, 10.548], [0.424, 7.028, 4.579], [6.146, 10.374, 7.041], [11.044, 0.585, 4.882], [7.014, 7.425, 10.977], [5.969, 5.96, 7.844], [8.823, 1.564, 2.931], [5.349, 5.95, 1.264], [9.215, 7.62, 9.508], [6.469, 2.285, 0.982], [1.031, 8.361, 2.323], [8.718, 10.031, 7.182], [1.96, 1.989, 4.677], [8.474, 0.922, 5.339], [4.859, 3.301, 2.955], [8.177, 3.307, 4.601], [5.581, 8.015, 2.76], [7.396, 9.756, 4.763], [1.921, 2.22, 0.788], [1.995, 7.757, 11.307], [7.966, 0.419, 11.164], [4.364, 10.874, 5.168], [6.273, 9.893, 11.179], [0.751, 4.127, 5.6], [7.29, 7.988, 6.726], [2.529, 4.528, 2.703], [5.932, 1.544, 9.809], [9.718, 2.88, 7.608], [3.319, 1.939, 9.475], [3.319, 7.142, 2.091], [11.239, 7.154, 7.229], [1.204, 10.96, 10.874], [11.135, 2.681, 3.251], [2.086, 8.269, 6.226], [5.007, 3.526, 8.312], [9.626, 4.734, 9.167], [3.141, 9.775, 1.602], [10.395, 0.92, 9.58], [5.922, 8.421, 8.87], [1.242, 0.717, 8.377], [4.245, 1.045, 1.638], [7.586, 10.433, 2.131], [10.844, 9.213, 5.878], [6.124, 4.907, 10.218], [6.528, 1.367, 3.873], [9.156, 5.226, 6.711], [4.697, 1.086, 7.427], [10.862, 4.626, 0.107], [9.322, 4.17, 2.163], [10.298, 2.102, 0.758], [8.212, 2.829, 10.388], [4.678, 5.808, 3.654], [4.436, 8.148, 10.911], [11.103, 5.971, 2.355], [3.454, 4.04, 5.168], [2.298, 2.8, 7.215], [11.133, 9.917, 8.766], [7.52, 3.915, 8.04], [8.843, 9.21, 0.193], [9.146, 6.556, 0.704], [1.075, 0.348, 2.721]], "P": [[9.045, 4.254, 7.857], [7.89, 1.862, 4.268], [4.789, 6.801, 2.479]], "Si": [[6.171, 4.579, 8.611], [3.186, 7.371, 10.274], [3.808, 4.354, 3.619], [10.034, 5.353, 1.252], [5.933, 8.503, 10.466], [1.923, 2.199, 8.662], [9.87, 2.587, 2.186], [5.963, 7.52, 7.525], [4.656, 10.948, 6.729], [7.138, 1.781, 10.896], [3.248, 8.472, 7.315], [11.248, 7.458, 3.065], [0.689, 1.386, 3.894], [0.526, 7.946, 5.948], [4.972, 2.492, 1.562], [0.357, 11.245, 9.554], [4.78, 1.977, 8.756], [7.368, 9.612, 6.349], [2.102, 3.278, 5.683], [2.403, 8.375, 1.478], [4.933, 5.071, 11.269], [8.616, 7.676, 10.992], [7.702, 10.332, 0.548]], "Zr": [[10.213, 2.918, 10.189], [2.254, 0.39, 1.125], [9.993, 8.539, 7.935]]}}, "structure_relaxed_by_dft": {"cubic_cell_side_angstrom": 11.331, "positions_angstrom": {"La": [[10.158, 4.673, 4.867], [1.863, 4.354, 0.572], [10.087, 0.716, 7.0], [5.437, 10.551, 3.236], [9.387, 10.323, 3.763]], "O": [[4.381, 3.619, 0.424], [2.868, 7.697, 8.738], [9.89, 8.245, 3.12], [3.569, 10.024, 7.603], [0.949, 3.092, 9.601], [4.589, 7.771, 6.722], [3.637, 5.756, 10.522], [0.367, 7.027, 4.643], [6.126, 10.383, 7.05], [11.031, 0.591, 4.931], [7.013, 7.413, 10.974], [6.025, 5.958, 7.859], [8.773, 1.565, 3.01], [5.386, 5.93, 1.233], [9.246, 7.587, 9.547], [6.486, 2.238, 0.954], [1.073, 8.257, 2.359], [8.7, 10.056, 7.191], [1.944, 2.01, 4.713], [8.404, 0.943, 5.391], [4.905, 3.303, 2.927], [8.049, 3.32, 4.619], [5.649, 8.005, 2.705], [7.378, 9.776, 4.769], [1.867, 2.249, 0.823], [1.999, 7.71, 11.315], [7.99, 0.382, 11.105], [4.336, 10.842, 5.168], [6.273, 9.885, 11.2], [0.824, 4.236, 5.559], [7.281, 8.006, 6.719], [2.59, 4.555, 2.682], [5.961, 1.53, 9.774], [9.738, 3.089, 7.048], [3.345, 1.974, 9.464], [3.385, 7.141, 2.056], [11.312, 7.216, 7.324], [1.174, 11.02, 10.871], [11.097, 2.679, 3.327], [2.085, 8.31, 6.215], [5.088, 3.511, 8.262], [9.809, 4.539, 9.079], [3.095, 9.776, 1.581], [10.409, 0.989, 9.548], [5.934, 8.424, 8.871], [1.254, 0.741, 8.364], [4.228, 1.051, 1.616], [7.59, 10.488, 2.122], [10.797, 9.202, 5.895], [6.173, 4.865, 10.211], [6.465, 1.344, 3.899], [9.133, 5.495, 6.814], [4.67, 1.084, 7.407], [10.866, 4.597, 0.205], [9.263, 4.147, 2.209], [10.246, 2.027, 0.861], [8.251, 2.814, 10.378], [4.743, 5.814, 3.627], [4.434, 8.151, 10.903], [11.04, 5.944, 2.456], [3.512, 4.03, 5.152], [2.292, 2.867, 7.229], [11.085, 9.967, 8.764], [7.621, 3.929, 8.046], [8.838, 9.191, 0.214], [9.128, 6.522, 0.733], [1.058, 0.367, 2.749]], "P": [[9.117, 4.313, 7.759], [7.807, 1.867, 4.313], [4.847, 6.795, 2.442]], "Si": [[6.244, 4.564, 8.596], [3.194, 7.356, 10.267], [3.868, 4.362, 3.606], [10.005, 5.334, 1.331], [5.937, 8.5, 10.469], [1.934, 2.223, 8.663], [9.825, 2.577, 2.273], [5.969, 7.513, 7.529], [4.631, 10.945, 6.728], [7.165, 1.757, 10.87], [3.243, 8.467, 7.32], [11.244, 7.444, 3.119], [0.677, 1.39, 3.939], [0.52, 7.967, 5.988], [4.991, 2.482, 1.538], [0.354, 11.279, 9.529], [4.801, 1.979, 8.73], [7.354, 9.632, 6.36], [2.131, 3.328, 5.681], [2.412, 8.344, 1.476], [4.971, 5.05, 11.249], [8.618, 7.653, 11.024], [7.71, 10.331, 0.541]], "Zr": [[10.268, 2.89, 10.34], [2.231, 0.413, 1.133], [9.969, 8.534, 7.954]]}}, "run_times": ["melt and quench on the learned potential PET-MAD-S 1.6 (with VASP's single points, to correct its pressure), 6 runs (98 to 101 atoms): 7,272 to 8,296 s each on 4 vCPUs (AMD EPYC).", "r²SCAN+rVV10 relaxation in VASP, 6 runs (98 to 101 atoms): 253 to 1,716 s each on 16 vCPUs (AMD EPYC, Intel Xeon).", "r²SCAN response to a field in VASP, 4 runs (98 to 101 atoms): 1,980 to 3,247 s each on 16 vCPUs (AMD EPYC).", "r²SCAN response to a field in VASP (again, by damped steps, as the Born charges had missed their sum rule), 2 runs (98 to 101 atoms): 2,597 to 2,627 s each on 16 vCPUs (AMD EPYC).", "r²SCAN+rVV10 force constants in VASP, 4 runs (98 to 101 atoms): 739 to 977 s each on 16 vCPUs (AMD EPYC, Intel Xeon).", "r²SCAN+rVV10 elastic constants in VASP, 5 runs (98 to 101 atoms): 1,084 to 1,891 s each on 16 vCPUs (AMD EPYC, Intel Xeon).", "HSE06 levels in VASP, 4 runs (98 to 101 atoms): 201 to 269 s each on 16 vCPUs (AMD EPYC).", "r²SCAN optical spectrum in VASP, 4 runs (98 to 101 atoms): 858 to 1,081 s each on 16 vCPUs (AMD EPYC, Intel Xeon)."]}